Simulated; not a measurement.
{"formula": "CsBe2GaCl6", "space_group": "C2/c", "property": "orbital make-up of the electronic states", "method": {"name": "r²SCAN+rVV10, with Löwdin's projections of the states", "program": "our DFT code", "known_error": "In our tests on 61 crystals, our DFT code and VASP agreed within 0.05 eV on a centre and 1 point on a share nine times in ten, but another choice of orbitals often changes a share by 10 to 60% of itself, and typically moves a centre by 0.1 eV, or by 0.3 for an early metal's d and 0.7 for a metal's p."}, "notes": ["Our DFT code projects the states on free atoms' orbitals, made orthogonal by Löwdin's method, and our own script averages over energy, so counts and shares are approximate.", "A shell's centre is the mean energy of the middle 80% of its filled states, over all its element's atoms, and its marks are the means around their 10% and 90% points. Its count includes its share of the bonds, so a formally empty shell has one too.", "Energies are from the valence-band top, and states are counted down to −17 eV. A shell may have gaps between its marks, so its centre is a mean and needn't be a level. Weight in a distant band can pull a mark far out, and the centre too.", "The shares of the highest filled and the lowest empty state are means over any states that are degenerate with them. Those within 0.3 eV can differ, since a flatter band nearby can outweigh that state.", "The rest of the states lies in shells that aren't named, such as most elements' outer s, or in no orbital, as between the atoms. Most metals' empty p shells aren't projected on, so their neighbours' counts and shares take in part of that weight.", "The empty d shell of Cs isn't projected on, so the other atoms' shares take in part of that weight.", "These states are calculated without spin–orbit coupling, which would split Cs 5p.", "The remaining notes are on the crystal's structure and ground state.", "The gap of a halide in r²SCAN+rVV10 is typically 25 to 35% too narrow, by our tests."], "values": {"filled_shells": {"Cs 5p": {"electrons_per_atom": 6.0, "centre_eV": -6.4, "lower_mark_eV": -6.4, "upper_mark_eV": -6.1}, "Ga 4s": {"electrons_per_atom": 1.9, "centre_eV": -1.92, "lower_mark_eV": -4.5, "upper_mark_eV": 0.0}, "Ga 4p": {"electrons_per_atom": 0.7, "centre_eV": null, "lower_mark_eV": null, "upper_mark_eV": -1.2}, "Cl 3p": {"electrons_per_atom": 5.4, "centre_eV": -2.01, "lower_mark_eV": -3.8, "upper_mark_eV": -0.9}}, "shares_within_0.3_eV_of_the_valence_band_top_percent": {"Cl 3p": 51, "Ga 4s": 45, "Ga 4p": 1, "the rest": 3}, "shares_within_0.3_eV_of_the_conduction_band_bottom_percent": {"Ga 4p": 68, "Cl 3p": 6, "the rest": 26}, "shares_of_the_highest_filled_state_percent": {"Cl 3p": 52, "Ga 4s": 45, "Ga 4p": 1, "the rest": 2}, "shares_of_the_lowest_empty_state_percent": {"Ga 4p": 62, "Cl 3p": 5, "the rest": 33}}, "structure": {"cell": {"a": 10.697, "b": 13.221, "c": 9.019, "beta": 110.41}, "sites": [["Cs", "4e", 0, 0.1527, 0.25], ["Be", "8f", 0.2454, 0.386, 0.29], ["Ga", "4e", 0, 0.5718, 0.25], ["Cl", "8f", 0.0801, 0.3924, 0.1124], ["Cl", "8f", 0.1623, 0.2392, 0.6548], ["Cl", "8f", 0.1979, 0.0053, 0.0821]], "relaxed_in": "r²SCAN+rVV10", "starting_structure": "a calculated one from the Alexandria database"}, "ground_state": {"method": "r²SCAN+rVV10", "program": "our DFT code", "energy_above_hull_meV_per_atom": 123, "magnetic_order": "none"}, "notes_on_the_results": {"notes": ["Part of Ga 4p lies far down, among the s bands, which pull its lower mark down to −14.5 eV, and can pull its centre too, which comes out at −4.17 eV, so neither is given as a value.", "The highest energy at which Cs 5p holds most of the states is −6.30 eV, and the next band begins 1.65 eV above that."]}, "run_times": {"this_property": ["Our DFT code, r²SCAN+rVV10 single point with density of states (20 atoms, 48 k-points, 7×7×7 k-mesh for the density of states): 56 s on 16 vCPUs (Intel Xeon)."]}}